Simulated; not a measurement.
{"formula": "LaIrAuAl5", "space_group": "Imm2", "property": "Mössbauer parameters", "of": {"nucleus": "197Au"}, "method": {"name": "r²SCAN", "program": "dft", "known_error": "Those of linear gold(I) were 11 to 38% too small, and those of square-planar gold(III) up to 1.9 mm/s off, most of all where the measured one is near zero."}, "notes": ["Spin–orbit coupling is left out, which can move the gradients at and beside Ir and Au. In our tests it moved some heavy elements' by next to nothing, and Bi's in Bi₂Se₃ by over half.", "The line was fitted to shifts from −1.47 to +2.45 mm/s, so one outside that range may be further off."], "values": {"sites": {"Au": {"isomer_shift_mm_per_s": null, "quadrupole_splitting_mm_per_s": -0.42, "Vzz_1e21_V_per_m2": -3.92, "asymmetry": 0.27, "Vzz_axis": "along c (towards a neighbouring Al)"}}}, "structure": {"cell": {"a": 4.137, "b": 7.321, "c": 9.987}, "sites": [["La", "2a", 0, 0, 0], ["Ir", "2b", 0, 0.5, 0.2397], ["Au", "2b", 0, 0.5, 0.7565], ["Al", "2b", 0, 0.5, 0.0026], ["Al", "4d", 0, 0.1806, 0.6579], ["Al", "4d", 0, 0.1964, 0.3524]], "relaxed_in": "r²SCAN", "starting_structure": "a calculated one from the Open Quantum Materials Database"}, "ground_state": {"method": "r²SCAN", "program": "dft", "energy_above_hull_meV_per_atom": 53, "magnetic_order": "none"}, "notes_on_the_results": {"notes": ["The parameters are for atoms at rest. Velocities are for the γ ray of 77.3 keV. The splitting has the sign of eQVzz, for the ground level's tabulated quadrupole moment Q of +547 mb (Stone, IAEA, INDC(NDS)-0833, 2021).", "At Au the isomer shift comes out as +5.87 mm/s.", "By Löwdin's projections in the DFT code, Au's d orbitals hold 9.50 electrons, and dxy + dx²−y² − (dxz + dyz)/2 − dz² is +0.01, with z along the axis of Vzz. These counts move charge from anions to cations, so they compare only between sites with like neighbours, and to about 0.03 electron. A positive imbalance makes Vzz more positive, but uneven p orbitals, which aren't counted, often outweigh it.", "The isomer shift is against a source in Pt, from the density at the nucleus by a straight line that is fitted to the measured shifts of 12 sites. It misses those by nearly a fifth of their range, so the shift isn't given as a value."]}, "run_times": {"this_property": ["r²SCAN single point with electric field gradients (8 atoms, 2,880 k-points): 4.3 min on 4 vCPUs (Intel Xeon).", "r²SCAN single point with electric field gradients on a coarser k-mesh as a check (8 atoms, 1,215 k-points): 32 s on 4 vCPUs (Intel Xeon).", "r²SCAN single point (8 atoms, 576 k-points): 16 s on 4 vCPUs (AMD EPYC).", "Together these used 20 vCPU-minutes."]}}